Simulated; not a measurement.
{"formula": "Y2O3", "space_group": "Ia-3", "property": "sound speeds, the Debye temperature, and rough estimates of the thermal conductivity", "method": {"name": "Christoffel's equation for sound, starting from the crystal as relaxed in revTPSS", "program": "VASP 6.6.1", "run_in": "revTPSS", "by_quantity": ["Debye temperature, longitudinal speed of sound, transverse speed of sound: revTPSS, from the elastic constants"], "in_general": "The elastic constants, from strained cells in the ground state's own method, give the speeds and the Debye temperature. Cahill's model gives the conductivity of a glass, and Slack's formula a rough one for the crystal, with no scattering calculated and the anharmonicity guessed from Poisson's ratio. In our test on 51 measured crystals, with r²SCAN's elastic constants, Slack's was typically off by a factor of 2.6, either way. The ground state's own program gives the stresses. Our own scripts fit the elastic constants to them, and apply the published formulas."}, "values": {"longitudinal_sound_speed_of_a_polycrystal_in_km/s": 6.7, "shear_sound_speed_of_a_polycrystal_in_km/s": 3.54, "Debye_mean_of_the_sound_speeds_in_km/s": 3.95, "highest_sound_speed_in_any_direction_in_km/s": 6.86, "lowest_sound_speed_in_any_direction_in_km/s": 3.23, "acoustic_impedance_of_a_polycrystal_in_MRayl": 33.5, "Debye_temperature_from_the_elastic_constants_in_K": 477, "least_lattice_thermal_conductivity_at_300_K_by_Cahill's_model_in_W/(m_K)": 1.06, "lattice_thermal_conductivity_at_300_K_by_Slack's_formula_in_W/(m_K)": 3.2}, "structure": {"cell": {"a": 10.628}, "sites": [["Y", "8a", 0, 0, 0], ["Y", "24d", 0.2828, 0, 0.25], ["O", "48e", 0.0984, 0.1407, 0.6299]], "relaxed_in": "revTPSS", "starting_structure": "a measured one from the Crystallography Open Database"}, "notes_on_the_results": {"notes": ["Sound, from the elastic constants by VASP's revTPSS: in a polycrystal 6.70 km/s lengthwise and 3.54 in shear, from a bulk modulus of 141 GPa, a shear modulus of 62.6 GPa and a density of 5.00 g/cm³. Its acoustic impedance is 33.5 MRayl.", "The three waves' speeds in km/s are 6.49, 3.76 and 3.76 along a. Over all directions they range from 3.23 to 6.86.", "Debye temperature: 477 K, from a mean speed of 3.95 km/s, which is over the single crystal's directions and weights the slowest waves most.", "Cahill's model gives 1.06 W/(m K) at 300 K for the conductivity that its lattice would have as a glass, which is roughly the least that it could have.", "Slack's formula gives 3.2 W/(m K) at 300 K, for 40 atoms in the primitive cell and a Grüneisen parameter of 1.82, which is only guessed from Poisson's ratio, 0.31. No scattering of phonons was calculated."]}, "run_times": {"this_calculation": ["The learned potential PET-OMat, finite-difference Hessian to precondition DFT's relaxation, 3 runs (40 atoms): 12 to 14 s each on 4 vCPUs (Intel Xeon), summing to 39 s.", "VASP, revTPSS relaxation in a fixed cell for the elastic constants, 2 runs (40 atoms, 32 k-points, 3 steps): 15 to 16 min each on 32 vCPUs.", "VASP, revTPSS relaxation in a fixed cell for the elastic constants (40 atoms, 32 k-points, 2 steps): 9.7 min on 16 vCPUs (AMD EPYC).", "Together these used 19 vCPU-hours."]}}